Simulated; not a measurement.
{"formula": "TmWO4Br", "space_group": "P-1", "property": "large polarons", "method": {"name": "r²SCAN, by Fröhlich's model and Feynman's solution of it, from the band masses, the Born charges and the vibrations at Γ", "program": "our DFT code", "known_error": "In our tests on six simple semiconductors and halides, the electrons' coupling lay within 20% of the value that follows from measurements in five (listed by Devreese, arXiv:cond-mat/0004497) and was half of it in CuCl (whose measured phonon we took from memory), and holes, edges of d or f bands and compounds of Pb, Bi or Po weren't tested; none of those tests used our PAW files with 4f in the core."}, "notes": ["Spin–orbit coupling is left out. Where an edge is made of the levels of W or Br, other than s levels, it can change that carrier's mass severalfold, and the other values change with the mass.", "With 4f held in the core, the band edges are those of the other electrons, and the real crystal may have a 4f level between them.", "Masses are in electron masses, at the polar phonons' energy from each band edge, and α is the Fröhlich coupling. The model leaves out short-range forces, which can trap a carrier whatever its α.", "Here k is in the reciprocal vectors of the cell that is given.", "The remaining notes are on the crystal's structure and ground state.", "Tm is calculated as trivalent, with its 4f electrons held in the core, so their moment and levels are left out. Its PAW file is pslibrary's, regenerated with an added f projector that was set by agreement with VASP.", "Tm's empty 4f level may really lie below the conduction band, and narrow the gap.", "The gap in r²SCAN is usually too narrow, unless a real 4f level lies inside it.", "The ground state's values with spin–orbit coupling are our DFT code's without it, plus the changes that VASP finds in r²SCAN, since our DFT code can't add it with our PAW files that hold 4f electrons in the core."], "values": {"electron_frohlich_coupling": 4.22, "electron_polaron_binding_meV": 185, "electron_polaron_mass_m_e": 4.7, "hole_frohlich_coupling": null, "hole_polaron_binding_meV": null, "hole_polaron_mass_m_e": null, "mean_longitudinal_polar_phonon_meV": 41}, "structure": {"cell": {"a": 6.906, "b": 7.16, "c": 10.757, "alpha": 102.12, "beta": 108.46, "gamma": 95.4}, "sites": [["Tm", "2i", 0.1238, 0.3341, 0.2353], ["Tm", "2i", 0.1701, 0.0971, 0.7315], ["W", "2i", 0.2233, 0.817, 0.1331], ["W", "2i", 0.2675, 0.5831, 0.6254], ["O", "2i", 0.09, 0.0092, 0.1869], ["O", "2i", 0.1535, 0.6241, 0.1986], ["O", "2i", 0.1487, 0.7373, 0.9557], ["O", "2i", 0.1579, 0.7776, 0.7049], ["O", "2i", 0.1599, 0.4992, 0.4456], ["O", "2i", 0.23, 0.3882, 0.697], ["O", "2i", 0.464, 0.3479, 0.333], ["O", "2i", 0.506, 0.1064, 0.7967], ["Br", "2i", 0.2348, 0.9844, 0.4788], ["Br", "2i", 0.313, 0.2759, 0.016]], "relaxed_in": "r²SCAN", "starting_structure": "a calculated one from the Materials Project"}, "ground_state": {"method": "r²SCAN", "program": "our DFT code", "energy_above_hull_meV_per_atom": 0, "magnetic_order_without_4f_moments": "none"}, "notes_on_the_results": {"notes": ["ε∞ is 3.63 and ε₀ is 9.34, and 1/ε∞ − 1/ε₀, as a mean over directions, is 0.168. The longitudinal polar modes that screen most lie between 18 and 118 meV. One mean stands for them only roughly.", "Electrons, at the zone-boundary point k = (0.5, 0, −0.5): the conductivity mass is 1.7, and α uses ⟨√m⟩² = 1.6. Summed over the polar modes, α is 4.22, and with a mean phonon of 41 meV the length √(ħ/2mω) is 7.5 Å. The polaron is bound by 185 meV, and its mass is 4.7.", "Holes, at the zone-boundary point k = (0, 0.5, −0.5): by our interpolation, one of their bands is flat, or curves the other way, in some direction, so no mass is given, and the model isn't applied.", "Each band within 0.12 eV of an edge is calculated out to 0.4 Å⁻¹ from it, and interpolated smoothly between the calculated directions. The conductivity mass is from the carriers' mean squared speed in those bands, by Boltzmann's weights. Their kT is set to two fifths of the phonons' energy, so that a parabolic band's current would be carried at that energy.", "For the coupling and the range of masses, a band is taken as a parabola in each direction, which understates α and the polaron's mass where it flattens further out. Where it doesn't reach the phonons' energy, the parabola is fitted where it comes nearest to that, and is rough. In the coupling, a split-off band counts by its Boltzmann factor at 300 K, or is left out if it's over 0.04 eV away and flat in some direction. A polaron's mass is the conductivity mass times the factor that Feynman's whole solution gives for the ellipsoid that best fits its band."]}, "run_times": {"this_property": ["Our DFT code, r²SCAN DFPT Γ-point phonons, permittivity and Born charges with their ground state (28 atoms, 24 k-points, 288-point k-mesh for the field's response in a reduced basis): 70 min on 16 vCPUs (Intel Xeon).", "Our DFT code, r²SCAN single point with band energies, 2 runs (28 atoms, 24 k-points, bands at 189 k-points): 23 to 62 s each on 16 vCPUs.", "Our DFT code, r²SCAN single point with band energies (28 atoms, 24 k-points, bands at 190 k-points): 41 s on 16 vCPUs (Intel Xeon).", "Together these used 19 vCPU-hours."]}}